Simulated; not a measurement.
{"formula": "AmPO4", "space_group": "P2_1/c", "property": "relaxed structure and formation energy", "method": {"name": "r²SCAN", "program": "dft", "known_error": "On compounds of Pa to Cm in our tests, with or without rVV10, it missed over 50 measured formation enthalpies by 0.07 to 0.08 eV per atom and 147 volumes by 2.2% on average."}, "notes": ["DFT took every step of the relaxation. No distortion of lower symmetry was looked for, except any that an order of spins or orbitals brings, so the crystal may be unstable against one.", "The values with spin–orbit coupling rest on a further run, with no atom moved and the spins started along c. All the others leave it out. With Pa to Cm we haven't tested the coupling's effect on the formation energy against measurement, and it can differ much between functionals and between programs.", "The hull is built from a list of measured and predicted phases of these elements, in the same method. Most of those were relaxed by a learned potential and then loosely by DFT, which in a few left the potential's cell as it was.", "In our tests the cohesive energies of Th to Cm missed by up to 1 eV per atom.", "The density takes Am's mass number as 243.", "A label such as O1 counts that element's sites, in the structure's order.", "Nearly all the compounds of Am from which the hull is built are copies of like elements' compounds, so a missing competing phase is likelier than usual.", "A partly filled 5f shell has several states in r²SCAN, and a calculation can end in one that is up to 0.1 eV per atom above the lowest, with another gap and another ranking of the magnetic orders. In our tests against measurement, r²SCAN bound trivalent americium too weakly, by about 0.8 eV for each Am atom, and tetravalent by 0.4. So it can make americium divalent where it really isn't.", "The moments on americium are the spins alone, without the orbital moment. In trivalent americium, the usual kind, the orbital moment cancels the spin, so americium may really have no moment.", "Americium has no stable isotope, so this crystal is radioactive.", "With spin–orbit coupling a gap in r²SCAN is usually too narrow, so it needn't be nearer the real one than the gap without.", "r²SCAN can choose the wrong magnetic order, or give one to a crystal that really has none."], "caution": "Some of these results are doubtful; see the notes after them.", "values": {"formation_energy_eV_per_atom": -2.998, "energy_above_hull_meV_per_atom": 0, "cohesive_energy_eV_per_atom": 5.84, "band_gap_eV": 0.57, "gap_is_direct": false, "least_direct_gap_eV": 0.63, "density_g_per_cm3": 7.66, "volume_Å3_per_atom": 12.21, "magnetic_order": "ferromagnetic", "kind_of_order_is_decided_in_this_method": false, "net_moment_μB_per_formula_unit": 6.0, "formation_energy_with_spin_orbit_eV_per_atom": -3.015, "band_gap_with_spin_orbit_eV": 0.42, "dimensions_of_bonding": 3, "is_polar": false, "nearest_neighbours_Å": {"P–O": 1.54, "Am–O": 2.42}, "neighbours": {"Am": "9 O at 2.42 to 2.82 Å [1 more O at 3.16 Å]", "P": "4 O (3 at 1.54 and 1 at 1.55 Å)", "O1": "1 P at 1.55 Å and 3 Am (1 at 2.54, 1 at 2.58 and 1 at 2.82 Å)", "O2": "1 P at 1.54 Å and 2 Am at 2.44 and 2.51 Å", "O3": "1 P at 1.54 Å and 2 Am at 2.49 and 2.53 Å", "O4": "1 P at 1.54 Å and 2 Am at 2.42 and 2.46 Å"}, "shortest_distances_of_other_pairs_Å": {"Am–P": 3.14}, "lowest_mixture_of_other_formulas": [{"formula": "Am2P4O13", "space_group": "C2/c", "share_of_atoms": 0.633, "formation_energy_eV_per_atom": -2.71, "structure_is_by_analogy": true}, {"formula": "Am3O3(PO4)", "space_group": "C2/m", "share_of_atoms": 0.367, "formation_energy_eV_per_atom": -3.09, "structure_is_by_analogy": true}], "energy_above_that_mixture_meV_per_atom": -149}, "structure": {"cell": {"a": 6.418, "b": 6.992, "c": 8.148, "beta": 126.73}, "sites": [["Am", "4e", 0.1814, 0.1616, 0.2775], ["P", "4e", 0.3109, 0.6644, 0.197], ["O", "4e", 0.1204, 0.6643, 0.6177], ["O", "4e", 0.1937, 0.5088, 0.2525], ["O", "4e", 0.3362, 0.6053, 0.0277], ["O", "4e", 0.409, 0.2158, 0.1231]], "relaxed_in": "r²SCAN", "before_relaxation": {"source": "a guess, made by putting other elements into another crystal's structure, with its cell estimated from like compounds, by learned potentials and a fit to DFT's volumes", "space_group": "P2_1/c", "cell": {"a": 6.389, "b": 6.921, "c": 8.092, "beta": 126.23}, "sites": [["Am", "4e", 0.1878, 0.1546, 0.2838], ["P", "4e", 0.3096, 0.6603, 0.1974], ["O", "4e", 0.119, 0.666, 0.617], ["O", "4e", 0.1851, 0.5025, 0.2486], ["O", "4e", 0.3415, 0.6001, 0.0291], ["O", "4e", 0.4105, 0.2092, 0.1222]]}}, "notes_on_the_results": {"notes": ["Through its 9 O, Am shares edges with 6 Am and 2 P, and corners with 5 P. Through its 4 O, P shares edges with 2 Am, and corners with 5 Am.", "The formation energy is relative to distorted double hcp Am (antiferromagnetic in r²SCAN, unlike the real metal), black P (measured enthalpies usually start from red P or else from white P, which lies higher) and O₂ molecules.", "Another structure of this formula, one built by analogy with a form of SmPO₄, in space group P6_222, lies 19 meV per atom above the crystal.", "The relaxed crystal is itself among the listed phases, one built by analogy with a form of SmPO₄.", "The magnetic order is undecided, since the lowest states are too close to rank with confidence.", "The band gap is indirect, from a point near k = (0.05, 0, 0.14) to a point near k = (0.5, 0.31, 0). Both edges of the gap belong to the majority spin. The least direct gap within one spin lies at Γ. r²SCAN puts the filled 5f levels of americium too high and the empty ones too low, so the real gap may be much wider than r²SCAN's, as it was by 1.5 to 2 eV in our tests of three dioxides. Here k is in the reciprocal axes of the conventional cell.", "Spin–orbit coupling changes the gap by at most a third, and on average narrows the direct gaps by under a third of the least one, so the bands are taken not to be inverted by it."]}, "run_times": {"relaxation_and_ground_state": ["r²SCAN single point (24 atoms, 36 k-points, spin-polarised): 2.1 min on 4 vCPUs (Intel Xeon).", "r²SCAN single point, 19 runs (spin-polarised): from 12 s (24 atoms, 40 k-points, light settings) to 5.6 min (24 atoms, 144 k-points) on 16 vCPUs, summing to 22 min.", "r²SCAN relaxation (24 atoms, 72 k-points, spin-polarised, 8 steps): 7.0 min on 16 vCPUs (Intel Xeon).", "r²SCAN single point with band energies, 3 runs (24 atoms, spin-polarised): from 42 s (40 k-points, bands at 22 k-points) to 2.8 min (144 k-points, bands at 163 k-points) on 16 vCPUs (Intel Xeon), summing to 5.0 min.", "r²SCAN+SOC single point with band energies, 2 runs (24 atoms, 40 k-points): 5.9 min (bands at 22 k-points) and 24 min (with a search for the band edges over many further k-points) on 16 vCPUs (Intel Xeon).", "Together these used 17 vCPU-hours."]}}